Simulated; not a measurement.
{"series": "On ZnF₂(110) with one added ZnF₂ unit, a reagent hands one CH₃ to one Zn atom, and leaves with one of the surface's halogen atoms", "what_changes": "the reagent", "about": "These values are gathered from the members' own records, and the series may have further members that aren't given here. A pair of members is compared in the methods that have both. The methods disagree on it if two put it in opposite orders, each by more than any stated margin, and it's otherwise too close to tell if one is within that margin. Signs are counted likewise. A percentage is null where the mean size is within the margin. Agreement between methods doesn't show that they're right.", "quantities": [{"quantity": "the adsorption energy, in eV", "methods_and_checks": ["A model of a step in thermal atomic layer etching. Materials and reagents are varied systematically, so this pair needn't be a known or workable etch. A star marks what is bound to the surface. Each gas is the one written molecule, though some would condense or form dimers, as those of Al and Ga do strongly. Plane-wave PAW DFT on slabs in the DFT code, with no zero-point terms. A learned potential proposed the structures, r²SCAN+rVV10 converged them, and any other method is a single point on those. This sort missed our check against the temperatures at which chlorosilanes begin to exchange Cl for F on fluoride powders, which tests only an order. Over 14 cases, the path's highest point over the free reagent in r²SCAN+rVV10 put 16 of 22 like pairs (73%) in the measured order, where the mark was 75% and chance gives 50%. No other reagent or sort of surface was tested. Si(CH₃)₄, which doesn't react, lay above SiCl₄ on 5 of the 5 fluorides that have both values, where the mark was 5 of 6. No single step's measured barrier was found. RPBE has no dispersion term, so can put a state that dispersion binds, as it does a large adsorbed molecule, far too high. The methods' agreement is therefore also counted without it. A search with twice the effort and another seed led DFT to a highest saddle or a product over 0.1 eV lower in 8 of 28 repeated cases (by up to 1.19 eV), and to another sort of outcome in 3. On bare oxides alone, it found a lower one in 4 of 7. "], "members": [{"member": "Al(CH₃)₃", "note": "F* + Al(CH₃)₃ → CH₃* + AlF(CH₃)₂. The gas is bound as an adduct, by its Al to the surface's F. Its own record lists a doubt.", "r²SCAN+rVV10": -2.16, "HSE06-D3(BJ)": -2.1, "rev-vdW-DF2": -1.98, "RPBE": -1.23, "ωB97M-V": -2.08}, {"member": "AlCl(CH₃)₂", "note": "F* + AlCl(CH₃)₂ → CH₃* + AlFCl(CH₃). The gas is bound as an adduct, by its Al to the surface's F. Its own record lists a doubt.", "r²SCAN+rVV10": -2.43, "HSE06-D3(BJ)": -2.32, "rev-vdW-DF2": -2.09, "RPBE": -1.1, "ωB97M-V": -2.28}], "agreement": {"margin": 0.03, "all methods but RPBE": {"on_each_member's_sign": {"agree": 2, "disagree": 0}, "on_each_pair's_order": {"agree": 1, "disagree": 0}}, "all methods": {"on_each_member's_sign": {"agree": 2, "disagree": 0}, "on_each_pair's_order": {"agree": 0, "disagree": 1}}, "HSE06-D3(BJ) against r²SCAN+rVV10": {"on_each_member's_sign": {"agree": 2, "disagree": 0}, "on_each_pair's_order": {"agree": 1, "disagree": 0}, "mean_difference": 0.085, "mean_absolute_difference_as_percent_of_the_mean_size": 3.7, "mean_absolute_difference_in_changes_between_members_as_percent_of_their_mean_size": 18.5}, "rev-vdW-DF2 against r²SCAN+rVV10": {"on_each_member's_sign": {"agree": 2, "disagree": 0}, "on_each_pair's_order": {"agree": 1, "disagree": 0}, "mean_difference": 0.26, "mean_absolute_difference_as_percent_of_the_mean_size": 11.3, "mean_absolute_difference_in_changes_between_members_as_percent_of_their_mean_size": 59.3}, "ωB97M-V against r²SCAN+rVV10": {"on_each_member's_sign": {"agree": 2, "disagree": 0}, "on_each_pair's_order": {"agree": 1, "disagree": 0}, "mean_difference": 0.115, "mean_absolute_difference_as_percent_of_the_mean_size": 5.0, "mean_absolute_difference_in_changes_between_members_as_percent_of_their_mean_size": 25.9}, "RPBE against r²SCAN+rVV10": {"on_each_member's_sign": {"agree": 2, "disagree": 0}, "on_each_pair's_order": {"agree": 0, "disagree": 1}, "mean_difference": 1.13, "mean_absolute_difference_as_percent_of_the_mean_size": 49.2, "mean_absolute_difference_in_changes_between_members_as_percent_of_their_mean_size": 148.1}}}, {"quantity": "the reaction energy, in eV", "methods_and_checks": ["A model of a step in thermal atomic layer etching. Materials and reagents are varied systematically, so this pair needn't be a known or workable etch. A star marks what is bound to the surface. Each gas is the one written molecule, though some would condense or form dimers, as those of Al and Ga do strongly. Plane-wave PAW DFT on slabs in the DFT code, with no zero-point terms. A learned potential proposed the structures, r²SCAN+rVV10 converged them, and any other method is a single point on those. This sort missed our check against the temperatures at which chlorosilanes begin to exchange Cl for F on fluoride powders, which tests only an order. Over 14 cases, the path's highest point over the free reagent in r²SCAN+rVV10 put 16 of 22 like pairs (73%) in the measured order, where the mark was 75% and chance gives 50%. No other reagent or sort of surface was tested. Si(CH₃)₄, which doesn't react, lay above SiCl₄ on 5 of the 5 fluorides that have both values, where the mark was 5 of 6. No single step's measured barrier was found. RPBE has no dispersion term, so can put a state that dispersion binds, as it does a large adsorbed molecule, far too high. The methods' agreement is therefore also counted without it. A search with twice the effort and another seed led DFT to a highest saddle or a product over 0.1 eV lower in 8 of 28 repeated cases (by up to 1.19 eV), and to another sort of outcome in 3. On bare oxides alone, it found a lower one in 4 of 7. "], "members": [{"member": "Al(CH₃)₃", "note": "F* + Al(CH₃)₃ → CH₃* + AlF(CH₃)₂. Its own record lists a doubt.", "r²SCAN+rVV10": -0.75, "HSE06-D3(BJ)": -0.94, "rev-vdW-DF2": -1.15, "RPBE": -1.51, "ωB97M-V": -0.81}, {"member": "AlCl(CH₃)₂", "note": "F* + AlCl(CH₃)₂ → CH₃* + AlFCl(CH₃). Its own record lists a doubt.", "r²SCAN+rVV10": -0.6, "HSE06-D3(BJ)": -0.78, "rev-vdW-DF2": -0.98, "RPBE": -1.36, "ωB97M-V": -0.65}], "agreement": {"margin": 0.03, "all methods but RPBE": {"on_each_member's_sign": {"agree": 2, "disagree": 0}, "on_each_pair's_order": {"agree": 1, "disagree": 0}}, "all methods": {"on_each_member's_sign": {"agree": 2, "disagree": 0}, "on_each_pair's_order": {"agree": 1, "disagree": 0}}, "HSE06-D3(BJ) against r²SCAN+rVV10": {"on_each_member's_sign": {"agree": 2, "disagree": 0}, "on_each_pair's_order": {"agree": 1, "disagree": 0}, "mean_difference": -0.185, "mean_absolute_difference_as_percent_of_the_mean_size": 27.4, "mean_absolute_difference_in_changes_between_members_as_percent_of_their_mean_size": 6.7}, "rev-vdW-DF2 against r²SCAN+rVV10": {"on_each_member's_sign": {"agree": 2, "disagree": 0}, "on_each_pair's_order": {"agree": 1, "disagree": 0}, "mean_difference": -0.39, "mean_absolute_difference_as_percent_of_the_mean_size": 57.8, "mean_absolute_difference_in_changes_between_members_as_percent_of_their_mean_size": 13.3}, "ωB97M-V against r²SCAN+rVV10": {"on_each_member's_sign": {"agree": 2, "disagree": 0}, "on_each_pair's_order": {"agree": 1, "disagree": 0}, "mean_difference": -0.055, "mean_absolute_difference_as_percent_of_the_mean_size": 8.1, "mean_absolute_difference_in_changes_between_members_as_percent_of_their_mean_size": 6.7}, "RPBE against r²SCAN+rVV10": {"on_each_member's_sign": {"agree": 2, "disagree": 0}, "on_each_pair's_order": {"agree": 1, "disagree": 0}, "mean_difference": -0.76, "mean_absolute_difference_as_percent_of_the_mean_size": 112.6, "mean_absolute_difference_in_changes_between_members_as_percent_of_their_mean_size": 0.0}}}]}